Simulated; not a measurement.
{"title": "On LaCl₃(10-10), one La atom takes 2 NMe₃", "sort": "ligand addition", "process": "A model of a step in thermal atomic layer etching. Materials and reagents are varied systematically, so this pair needn't be a known or workable etch.", "surface": "LaCl₃(10-10). The reacting atom is one of the top La atoms, chosen for its low coordination. It starts with 8 Cl as neighbours, of which no Cl is terminal.", "notation": "Each energy is that of its equation's right side less the left, so it's negative where energy is released. What isn't in square brackets is a gas. NMe₃ is trimethylamine.", "series": [{"series": "On chlorides, heavier halides and chlorinated surfaces, a metal atom takes 2 NMe₃", "what_changes": "the surface", "here": "LaCl₃(10-10)"}, {"series": "On LaCl₃(10-10), one La atom takes 2 of a neutral base", "what_changes": "the ligand", "here": "NMe₃"}, {"series": "On LaCl₃(10-10), one La atom takes one NMe₃ after another", "what_changes": "their number", "here": 2}], "method": {"slab": "The slab was cut from the crystal, at r²SCAN+rVV10's lattice, as a stoichiometric and nonpolar one whose ending the learned potential PET-MAD chose. Both its sides were relaxed in r²SCAN+rVV10 before its lowest atoms were held. For this record DFT relaxed all but the 24 held atoms of the slab's 96 (La₂₄Cl₇₂), in a periodic cell of 14.92 by 15.09 Å at 60° (1.96 nm²) that is 32.5 Å high.", "dft": "Plane-wave PAW DFT in our DFT code, with a cutoff of 570 eV (around which the plane waves fade out), the Γ point alone, Gaussian smearing of 0.02 eV and a dipole correction. Each gas is one molecule in a box, at the same cutoff. Structures were converged on r²SCAN+rVV10's own forces, to 0.03 eV/Å unless a doubt says otherwise, by our optimiser, in which a learned potential only chooses the next point. Each energy is then a single point with a search for lower electronic states, magnetic ones included. The values in HSE06-D3(BJ), rev-vdW-DF2, RPBE and ωB97M-V are such single points on r²SCAN+rVV10's structures, and not those methods' own minima or saddles. RPBE has no dispersion term, so can put a state that dispersion binds, as it does a large adsorbed molecule, far too high.", "search": "Each changed surface was searched with the potential PET-MAD-S 1.6, learned from r²SCAN without spin, with D3(BJ) added, in 144 to 480 relaxations from random starts, short hot dynamics, ligands placed anew and hops of anions. Only forms in which every ligand is whole and bonded to the reacting atom, and no other metal atom has moved by over 1.6 Å, were counted. Those counts include a deeper search, from new starts and with more moves of anions, for the surface without its La atom and 3 Cl. The vacancy was also searched without the limit on moves, which gained 0.1 eV at most. Molecules' shapes and spins were searched with the learned potential OrbMol-v2. DFT relaxed the lowest one or few of each, and its own lowest is given. A lower form may exist.", "crystal": "The bulk crystal is LaCl₃ in the space group P6_3/m, relaxed in r²SCAN+rVV10, with a 4×4×5 mesh of k-points."}, "known_errors": ["This sort of step hasn't been checked against measurements on surfaces.", "A search with twice the effort and another seed led DFT to a form of one of the changed surfaces over 0.1 eV lower in 11 of 46 repeated cases (by up to 1.33 eV). Those repeats were made without any deeper search. On halides, slabs with 1.5 to 2.1 times the atoms changed 12 cases' energies by 0.076 eV on average (2.1% of their mean size), and by at most 0.22. VASP, on the same structures and where it found the same total moments, changed 26 cases' energies by 0.035 eV on average (1.3% of their mean size), and by at most 0.18. A finer k-mesh changed 24 cases' energies by 0.007 eV on average (0.2% of their mean size), and by at most 0.08.", "With two or more ligands on the atom, one search alone can miss a far lower form. ", "Molecules and crystals passed our check of the changes between like cases, against measured or tabulated enthalpies, which include the vibrations that these energies lack. r²SCAN+rVV10's mean errors, with their shares of the enthalpies' mean size, were 0.17 eV (5%) for 19 sublimations of halides, 0.10 eV (9%) for 13 gaseous dimers and adducts, 0.31 eV (33%) for 9 gas reactions that each exchange two to four F for Cl (half of it from InF₃ alone) and 0.33 eV (35%) for 4 reactions that form gaseous acetylacetonates. In the first two groups its values mostly lie above the enthalpies. On r²SCAN+rVV10's structures the four shares were 4, 8, 50 and 52% in HSE06-D3(BJ); 11, 10, 39 and 46% in rev-vdW-DF2; 43, 42, 41 and 53% in RPBE; 4, 5, 35 and 24% in ωB97M-V.", "Energies are electronic ones, extrapolated to no smearing, with no zero-point, thermal or entropy terms and no spin–orbit coupling. They hold for this slab and coverage, and the slab's size wasn't varied for this case.", "These are differences between minima. No barrier was calculated, nor any decomposition of the ligands, and each gas is the one written molecule, though some would condense or form larger ones."], "values": [{"quantity": "energy for the atom to leave as its plain halide", "definition": "[the starting surface] → [the surface without its La atom and 3 Cl] + LaCl₃", "eV": {"r²SCAN+rVV10": 4.93, "HSE06-D3(BJ)": 5.1, "rev-vdW-DF2": 4.51, "RPBE": 2.21, "ωB97M-V": 5.44}, "agreement": "The 4 methods with dispersion agree on the sign, and span 0.93 eV, or 19% of r²SCAN+rVV10's value. RPBE, without dispersion, has the same sign as r²SCAN+rVV10."}, {"quantity": "energy of the whole removal from this site", "definition": "[the starting surface] + 2 NMe₃ → [the surface without its La atom and 3 Cl] + LaCl₃(NMe₃)₂", "eV": {"r²SCAN+rVV10": 2.25, "HSE06-D3(BJ)": 2.42, "rev-vdW-DF2": 1.99, "RPBE": 0.59, "ωB97M-V": 2.66}, "agreement": "The 4 methods with dispersion agree on the sign, and span 0.67 eV, or 30% of r²SCAN+rVV10's value. RPBE, without dispersion, has the same sign as r²SCAN+rVV10."}, {"quantity": "energy of the whole removal from the bulk crystal", "definition": "[one La atom's share of the bulk crystal] + 2 NMe₃ → LaCl₃(NMe₃)₂", "eV": {"r²SCAN+rVV10": 0.81, "HSE06-D3(BJ)": 0.98, "rev-vdW-DF2": 0.67, "RPBE": -0.13, "ωB97M-V": 1.02}, "agreement": "The 4 methods with dispersion agree on the sign, and span 0.35 eV, or 43% of r²SCAN+rVV10's value. RPBE, without dispersion, has the opposite sign to r²SCAN+rVV10."}], "notes": ["In 144 relaxations, from the site as it was prepared, the potential found no minimum for the La atom with 2 NMe₃ on it, or for a state on the way to it. Most often a ligand was no longer bonded to the reacting atom. So the values that need it aren't given."], "states": {"about": "All of these are r²SCAN+rVV10's, unless a key names another method. An atom's number is its place in the cell, and a bonded neighbour is any atom within about 1.3 times the sum of the covalent radii. A slab's gap and edges are those of the whole thin slab at its k-points, surface states and underside included, so they aren't the material's own. Where a molecule has no bound empty level, its LUMO is a state of its box. The dipole is the whole cell's, and is positive where its positive end is on top. Numbers differ from state to state. Positions are those of the reacting atom, its ligands and their bonded neighbours, or of the atoms around a vacancy, with the vacuum along +z.", "each": [{"state": "the starting surface", "formula": "La₂₄Cl₇₂", "bonded_neighbours_Å": {"La22": "8 Cl at 2.87 to 3.00"}, "bonds_that_tie_it_to_the_surface_Å": {"La22": [2.87, 2.87, 2.89, 2.93, 2.95, 2.95, 3.0, 3.0]}, "bader_charges_e": {"La22": 2.14}, "gap_eV": {"r²SCAN+rVV10": 4.34, "HSE06-D3(BJ)": 5.71}, "band_edges_from_the_vacuum_eV": {"r²SCAN+rVV10": {"highest_filled": -8.01, "lowest_empty": -3.68}, "HSE06-D3(BJ)": {"highest_filled": -8.57, "lowest_empty": -2.87}}, "dipole_e_Å": -0.01, "positions_Å": "La22 11.19 1.09 16.20; Cl56 10.42 -1.09 14.37; Cl57 13.23 -1.09 16.48; Cl65 12.98 1.09 13.88; Cl75 10.42 3.28 14.37; Cl76 13.23 3.28 16.48; Cl77 8.31 1.09 15.90; Cl85 10.32 -1.09 17.85; Cl89 10.31 3.28 17.85"}, {"state": "the surface with 1 NMe₃ on its La atom", "formula": "La₂₄C₃H₉NCl₇₂", "other_starts_relaxed_by_dft_lie_higher_by_eV": [0.06], "bonded_neighbours_Å": {"La22": "N97 2.90, 8 Cl at 2.91 to 3.10"}, "bonds_that_tie_it_to_the_surface_Å": {"La22": [2.91, 2.91, 2.96, 3.0, 3.01, 3.04, 3.1, 3.1]}, "ligands'_bonds_to_metal_atoms_Å": ["NMe₃: N97–La22 2.90"], "rise_from_its_starting_place_Å": 0.32, "bader_charges_e": {"La22": 2.15, "N97": -1.07, "sum over the ligands": 0.06}, "gap_eV": {"r²SCAN+rVV10": 3.85, "HSE06-D3(BJ)": 5.34}, "dipole_e_Å": 0.52}, {"state": "NMe₃", "formula": "C₃H₉N", "bader_charges_e": {"N1": -1.03}}, {"state": "the surface without its La atom and 3 Cl", "formula": "La₂₃Cl₆₉", "other_starts_relaxed_by_dft_lie_higher_by_eV": [0.01, 0.19, 0.56], "bonded_neighbours_Å": {"Cl55": "La13 2.77, La14 2.88", "Cl73": "La21 2.77, La20 2.88", "Cl63": "La17 2.80, La16 2.80", "Cl85": "La20 2.76, La16 2.98", "Cl81": "La14 2.76, La17 2.98", "La14": "Cl81 2.76, Cl54 2.85, Cl55 2.88, Cl59 2.89, Cl82 2.90, Cl56 2.90, Cl76 2.94", "La20": "Cl85 2.76, Cl61 2.85, Cl73 2.88, Cl84 2.89, Cl68 2.89, Cl70 2.90, Cl69 2.93", "La16": "9 Cl at 2.80 to 3.09"}, "gap_eV": {"r²SCAN+rVV10": 4.16, "HSE06-D3(BJ)": 5.48}, "dipole_e_Å": 0.16, "positions_Å": "La14 18.58 9.74 15.98; La16 22.20 16.32 14.21; La20 18.58 18.67 15.98; Cl55 17.50 12.23 15.02; Cl63 20.38 14.20 14.05; Cl73 17.50 16.18 15.02; Cl81 20.50 11.62 16.61; Cl85 20.50 16.79 16.61"}, {"state": "LaCl₃(NMe₃)₂", "formula": "LaC₆H₁₈N₂Cl₃", "bonded_neighbours_Å": {"La1": "N5 2.65, N18 2.65, Cl2 2.65, Cl3 2.65, Cl4 2.65"}, "bader_charges_e": {"La1": 2.08, "Cl2": -0.74, "Cl3": -0.74, "Cl4": -0.74, "N5": -1.1, "N18": -1.1}, "homo_lumo_gap_eV": {"r²SCAN+rVV10": 5.05, "HSE06-D3(BJ)": 6.58}, "positions_Å": "La1 10.17 10.17 9.00; Cl2 9.04 9.55 6.68; Cl3 9.56 8.79 11.18; Cl4 11.91 12.17 9.14; N5 12.14 8.47 8.48; C6 12.81 8.90 7.24; C7 13.08 8.51 9.61; C8 11.57 7.13 8.32; H9 13.20 9.91 7.37; H10 12.09 8.89 6.42; H11 13.64 8.23 6.99; H12 13.47 9.52 9.73; H13 13.92 7.82 9.44; H14 12.56 8.22 10.52; H15 11.06 6.85 9.24; H16 12.36 6.39 8.11; H17 10.86 7.13 7.50; N18 8.19 11.86 9.51; C19 8.43 12.47 10.82; C20 6.93 11.10 9.52; C21 8.17 12.88 8.46; H22 8.47 11.69 11.59; H23 7.64 13.18 11.08; H24 9.39 13.00 10.81; H25 6.08 11.76 9.74; H26 6.98 10.33 10.29; H27 6.78 10.64 8.55; H28 7.36 13.61 8.63; H29 8.02 12.41 7.49; H30 9.12 13.41 8.45"}, {"state": "LaCl₃", "formula": "LaCl₃", "bonded_neighbours_Å": {"La1": "Cl3 2.58, Cl4 2.58, Cl2 2.58"}, "bader_charges_e": {"La1": 2.07, "Cl4": -0.69}}]}, "run_times": ["r²SCAN+rVV10 relaxation in our DFT code, with the learned potential PET-MAD choosing the steps, 11 runs (92 to 109 atoms): 38 to 205 s each on 16 vCPUs (AMD EPYC, Intel Xeon).", "r²SCAN+rVV10 single point in our DFT code, with a search for lower electronic states, 11 runs (92 to 109 atoms): 76 to 175 s each on 16 vCPUs (AMD EPYC, Intel Xeon).", "search for low forms with the learned potential PET-MAD and D3(BJ), 6 runs (92 to 109 atoms): 561 to 2,035 s each on 16 vCPUs (AMD EPYC, Intel Xeon).", "search for low forms with the learned potential PET-MAD and D3(BJ) (96 atoms): 1,406 s on 32 vCPUs (AMD EPYC).", "rev-vdW-DF2 single point in our DFT code, with a search for lower electronic states, 4 runs (92 to 109 atoms): 58 to 131 s each on 16 vCPUs (AMD EPYC, Intel Xeon).", "RPBE single point in our DFT code, with a search for lower electronic states, 4 runs (92 to 109 atoms): 40 to 144 s each on 16 vCPUs (AMD EPYC, Intel Xeon).", "HSE06-D3(BJ) single point in our DFT code, with a search for lower electronic states, 3 runs (92 to 96 atoms): 18 to 22 s each on one H200.", "ωB97M-V single point in our DFT code, with a search for lower electronic states, 2 runs (96 to 109 atoms): 46 to 57 s each on one H100.", "HSE06-D3(BJ) single point in our DFT code, with a search for lower electronic states (109 atoms): 27 s on one H100.", "search for a molecule's low forms with the learned potential OrbMol-v2, 3 runs (4 to 30 atoms): 12 to 139 s each on 8 vCPUs (AMD EPYC).", "r²SCAN+rVV10 relaxation of a molecule in our DFT code, with the learned potential OrbMol-v2 choosing the steps, 3 runs (4 to 30 atoms): 17 to 90 s each on 16 vCPUs (AMD EPYC).", "r²SCAN+rVV10 single point of a molecule in our DFT code, with a search for lower electronic states, 2 runs (4 to 13 atoms): 38 to 40 s each on 8 vCPUs (AMD EPYC).", "rev-vdW-DF2 single point of a molecule in our DFT code, with a search for lower electronic states, 2 runs (4 to 13 atoms): 22 to 26 s each on 8 vCPUs (AMD EPYC).", "RPBE single point of a molecule in our DFT code, with a search for lower electronic states, 2 runs (4 to 13 atoms): 11 to 13 s each on 8 vCPUs (AMD EPYC).", "HSE06-D3(BJ) single point of a molecule in our DFT code, with a search for lower electronic states, 2 runs (4 to 13 atoms): 30 to 31 s each on 8 vCPUs (AMD EPYC).", "ωB97M-V single point of a molecule in our DFT code, with a search for lower electronic states, 2 runs (4 to 13 atoms): 78 to 89 s each on 8 vCPUs (AMD EPYC).", "ωB97M-V single point in our DFT code, with a search for lower electronic states, 2 runs (92 atoms): 45 to 48 s each on one H200.", "r²SCAN+rVV10 single point of a molecule in our DFT code, with a search for lower electronic states (30 atoms): 87 s on 16 vCPUs (Intel Xeon).", "rev-vdW-DF2 single point of a molecule in our DFT code, with a search for lower electronic states (30 atoms): 72 s on 16 vCPUs (Intel Xeon).", "RPBE single point of a molecule in our DFT code, with a search for lower electronic states (30 atoms): 36 s on 16 vCPUs (AMD EPYC).", "HSE06-D3(BJ) single point of a molecule in our DFT code, with a search for lower electronic states (30 atoms): 18 s on one H100.", "ωB97M-V single point of a molecule in our DFT code, with a search for lower electronic states (30 atoms): 33 s on one H100.", "r²SCAN+rVV10 single point of the bulk crystal in our DFT code, with a search for lower electronic states (8 atoms): 7 s on 16 vCPUs (AMD EPYC).", "rev-vdW-DF2 single point of the bulk crystal in our DFT code, with a search for lower electronic states (8 atoms): 5 s on 16 vCPUs (AMD EPYC).", "RPBE single point of the bulk crystal in our DFT code, with a search for lower electronic states (8 atoms): 5 s on 16 vCPUs (AMD EPYC).", "HSE06-D3(BJ) single point of the bulk crystal in our DFT code, with a search for lower electronic states (8 atoms): 97 s on 16 vCPUs (AMD EPYC).", "ωB97M-V single point of the bulk crystal in our DFT code, with a search for lower electronic states (8 atoms): 18 s on one H200."]}